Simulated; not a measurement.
{"formula": "YNi4As2", "space_group": "P4_2/mnm", "property": "electric field gradients and quadrupole couplings", "method": {"name": "r²SCAN", "program": "our DFT code", "known_error": "In our tests on 74 crystals, 83 quadrupole couplings of various elements lay typically 10% from the measured ones, and within 25% four times in five, though small ones can be far off."}, "notes": ["The gradients are for atoms at rest. Vzz is the tensor's principal value of largest size. A coupling is the size of eQVzz/h, for the isotope's tabulated quadrupole moment Q (Stone, IAEA, INDC(NDS)-0833, 2021).", "The gradient at Ni is less sure than the known error says. In our repeats of gradients over 0.3 × 10²¹ V/m² that passed our other checks, our DFT code's and VASP's sizes differed by over a quarter at 17 of 48 sites of Ni and 12 of 44 of Ir, against 4% of all others."], "caution": "Some of these results are doubtful; see the notes after them.", "structure": {"cell": {"a": 7.217, "c": 3.729}, "sites": [["Y", "2a", 0, 0, 0], ["Ni", "8i", 0.1539, 0.5872, 0], ["As", "4f", 0.2812, 0.2812, 0]], "relaxed_in": "r²SCAN", "starting_structure": "a calculated one from the Materials Project"}, "values": {"sites": {"Y": {"Vzz_1e21_V_per_m2": -2.74, "asymmetry": 0.27}, "Ni": {"Vzz_1e21_V_per_m2": -1.62, "asymmetry": 0.01, "isotope": "61Ni", "quadrupole_coupling_size_MHz": 6.36, "highest_NQR_line_MHz": 3.18}, "As": {"Vzz_1e21_V_per_m2": 6.96, "asymmetry": 0.75, "Vzz_axis": "at right angles to c", "isotope": "75As", "quadrupole_coupling_size_MHz": 52.4, "highest_NQR_line_MHz": 28.6}}}, "ground_state": {"method": "r²SCAN", "program": "our DFT code", "energy_above_hull_meV_per_atom": 9, "magnetic_order": "none"}, "notes_on_the_results": {"notes": ["By Löwdin's projections, As's p orbital along the axis of Vzz holds 1.27 electrons, and the two across it 1.34 each on average. These counts move charge from anions to cations, so they compare only between sites with like neighbours, and to about 0.03 electron. In our tests an imbalance of under 0.2 electron followed the gradient poorly.", "At Y and Ni, a coarser mesh of k-points may change the gradient by up to a quarter, or by 0.04 × 10²¹ V/m² where it is small."]}, "run_times": {"this_property": ["Our DFT code, r²SCAN single point with electric field gradients (14 atoms, 980 k-points): 15 s on 16 vCPUs (AMD EPYC).", "Our DFT code, r²SCAN single point with electric field gradients (14 atoms, 448 k-points): 22 s on 4 vCPUs (AMD EPYC).", "Our DFT code, r²SCAN single point (14 atoms, 448 k-points): 41 s on 4 vCPUs (AMD EPYC).", "Together these used 8.2 vCPU-minutes."]}}